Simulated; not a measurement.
{"film": "amorphous InGaZnO₄ of low density (4.75 g/cm³)", "defect": "one added H", "method": "Plane-wave PAW DFT in VASP 6.6.1, with the potentials In_d, Ga_d_GW, Zn, O and H, at 450 eV, in a periodic amorphous cell of about 72 metal atoms, made self-consistent at the one k-point (¼, ¼, ¼). Each run begins with a rough one in PBEsol, which in a charged cell gives a BRMIX warning, as it starts from neutral atoms. Every run is a single point at a structure that r²SCAN relaxed in our DFT code, in a cell that a learned potential had quenched. A defect's structure is a minimum from a search about one site. It needn't be the lowest there, nor its charge the stable one. The cell has one defect for about 100 O, and a uniform background cancels any charge. Its O are matched to the perfect film's by the least movement, which also names any vacant site, and a distance from the defect is from the nearest of that site and its H. r²SCAN and LAK are meta-GGAs, and HSE06 is a screened hybrid. A shift is a core electron's binding energy, as XPS sees it, less its element's mean in the perfect cell. An initial-state shift has no hole, and is that of the depth of r²SCAN's 1s level, for the metals too. A shift with the hole comes from the cost in total energy of taking an electron from one atom's O 1s, In 3d, Ga 2p or Zn 2p shell and out of the cell, while the valence electrons relax, without spin, and the atoms and the other core electrons are held. That cost less the 1s level's depth is set against its mean over eight O, or two atoms of that metal, drawn at random from the perfect cell, and the difference is added to the initial-state shift. A defect's cell is aligned with the perfect one on the levels of the half of the atoms that lie furthest from the defect. The atoms described are any hydroxyl's O, the nearest metal to any H on metal and, where electrons are trapped, the nearby metal or pair of metals whose spheres gain most s electrons in r²SCAN. Beside an H, those must also match the metals that hold the electrons in our DFT code. If that leaves no O or no metal, the most changed one is added, which is that within 4 Å whose 1s level the defect moves most, up or down. In, Ga and Zn count as bonded to O within 2.65, 2.35 and 2.5 Å, and to H within 2.45, 2.2 and 2.25, and H to O within 1.3.", "film's_making": "The film is modelled by 8 cubic, periodic and stoichiometric cells of 168 atoms, with no surface and no hydrogen of their own. A learned potential cooled each from a melt, at 10 K/ps from 1,900 to 700 K, in a swollen box that it then released, which left it less dense, with wider voids. r²SCAN relaxed the cells to zero pressure, though a cube keeps a shear stress of about 1 GPa, and aged them: it put a vacancy (neutral, and +2) or a proton at each O, or a hydride beside each metal atom, relaxed, undid that and relaxed again, and kept any form that was over 0.04 eV lower with no O–O or metal–metal bond. A wider search can still find lower ones. A sputtered or ALD film isn't made so, and its structure may differ.", "known_errors": "An initial-state shift can have the wrong sign beside a defect: in our first 450 or so defects, r²SCAN's hole added 0.4 to 1.0 eV at a hydroxyl, and took 0.3 to 1.0 eV from a metal with trapped electrons, 0.2 ± 0.1 from a hydride's metal and 0.1 ± 0.2 from an O beside a vacancy. Beside a charged defect that was alone, with no free carriers, the shifts would be roughly 0.2 eV higher for each positive charge and lower for each negative one, which can be 100% of them, and that isn't added. The few drawn atoms leave the zero of the shifts with a hole unsure by about 0.04 eV, or 8% of a shift of 0.5 eV. In five defects' cells, a cutoff of 600 eV or four k-points moved r²SCAN's shifts by at most 0.01 eV, or 2% of their mean size. Between gases, such shifts were within about 5% of those of PySCF with all electrons, though each metal had only two or three gases. No larger cell was tried, and no second code has repeated a film.", "lab_check": "Against hydroxyls' measured O 1s shifts in eight crystalline hydroxides and oxyhydroxides, r²SCAN's were 14% (0.16 eV) off on average, mostly too small, which passes our bar of 25%. LAK's and HSE06's were 12% off. In amorphous InGaZnO₄, ZnGa₂O₄ and ZnAl₂O₄, seven separations of O 1s from a metal's line, less the same in that metal's own oxide, were 92% (0.23 eV) off in r²SCAN, which misses that bar, though the sources themselves scatter by 0.1 to 0.3 eV. The shifts of metal–metal bonds in GaSe and InSe had the right sign and were 33% too small, but are too few for a test. No shift at a vacancy or a hydride was checked.", "series": "XPS shifts: added H atoms in amorphous InGaZnO₄ of low density (4.75 g/cm³)", "cell": {"name": "cell 7, site 149", "atoms_with_no_defect": "In24 Ga24 Zn24 O96", "side_Å": 13.74, "film's_density_g/cm³": 4.75}, "charge": "−1", "hydrogen_is": "H on metal", "atoms_within_4_Å_of_the_defect_or_described_below,_by_their_numbers_in_this_cell,_xyz_in_Å": "H 168: 0.00 0.00 0.00; Ga 29: 0.72 -1.18 1.02; Zn 70: 0.67 0.70 -1.44; O 150: 1.02 -2.52 -0.24; O 111: 0.81 -0.24 2.61; O 109: -0.25 -0.14 -2.87; O 113: 1.17 2.46 -1.01; O 133: 2.74 -0.82 0.66; O 83: -0.79 -2.17 1.91; O 164: 2.32 -0.31 -2.33; Zn 54: 2.72 -1.89 -0.96; O 128: -3.22 -1.47 -0.37; In 15: -3.40 0.44 -1.13; Zn 69: -2.71 -1.91 1.49; Zn 53: 0.36 3.73 0.13; O 149: -3.23 1.88 0.29; In 21: 1.12 1.73 3.26; Ga 46: 3.64 0.64 1.15; In 6: -0.91 -0.76 3.69; O 153: 0.60 3.30 2.07", "about_this_form": ["This form came from a search for H on metal, which usually isn't the lowest at this charge: in r²SCAN a hydroxyl beside a metal–metal bond is often lower."], "atoms": [{"line": "O 1s of atom 150", "is": "the most changed O within 4 Å", "neighbours_(and_how_many_O_each_metal_has)": "Ga at 1.86 Å (4 O), Zn at 1.95 Å (4 O), In at 2.04 Å (5 O)", "from_the_defect_Å": 2.72, "in_the_perfect_film": "Ga at 1.83 Å (4 O), Zn at 1.98 Å (4 O), In at 2.09 Å (5 O)", "moved_from_there_Å": 0.36, "initial-state_shift_in_r²SCAN_eV": -0.67, "of_which_the_change_from_the_perfect_film_eV": -0.64, "shift_with_the_hole_eV": {"r²SCAN": -0.67, "LAK": -0.69, "HSE06": -0.7}}, {"line": "Ga 2p of atom 29", "is": "the nearest metal to an H on metal", "neighbours": "O at 1.85, 1.86, 2.02 and 2.09 Å; H at 1.72 Å; nearest metal Zn at 2.91 Å", "from_the_defect_Å": 1.72, "in_the_perfect_film": "O at 1.81, 1.83, 1.94 and 1.97 Å; nearest metal Zn at 2.87 Å", "moved_from_there_Å": 0.25, "initial-state_shift_in_r²SCAN_eV": -0.3, "of_which_the_change_from_the_perfect_film_eV": -0.66, "shift_with_the_hole_eV": {"r²SCAN": -0.51, "LAK": -0.47, "HSE06": -0.53}}], "other_atoms_within_4_Å": {"columns": "the atom (and its neighbours), its distance from the defect in Å, its initial-state shift in r²SCAN, and the change in that from the perfect film, in eV", "rows": ["Zn 70 (3 O and 1 H, was 3 O) 1.73 -0.04 -0.85", "O 111 (In2Ga) 2.75 -0.81 -0.51", "O 109 (In2Zn) 2.89 -0.79 -0.45", "O 113 (InZn2) 2.91 -0.81 -0.51", "O 133 (Ga2Zn) 2.94 -0.36 -0.61", "O 83 (In2GaZn) 3.00 -0.51 -0.46", "O 164 (InGaZn2) 3.30 0.14 -0.15", "Zn 54 (4 O) 3.45 -0.47 -0.23", "O 128 (InZn3) 3.55 0.67 -0.09", "In 15 (4 O) 3.61 0.39 -0.05", "Zn 69 (4 O) 3.64 -0.24 -0.35", "Zn 53 (4 O) 3.75 -0.60 -0.10", "O 149 (InGaZn) 3.75 0.32 -0.05", "In 21 (5 O) 3.85 -0.57 -0.18", "Ga 46 (4 O) 3.87 0.02 -0.27", "In 6 (6 O) 3.87 -0.17 -0.24", "O 153 (In2Zn) 3.94 -0.73 -0.08"]}, "initial-state_shifts_in_r²SCAN_of_the_cell's_96_O": {"mean_change_from_the_perfect_film_of_the_10_within_4_Å_eV": -0.35, "greatest_eV": {"here": 0.76, "at_the_same_sites_in_the_perfect_film": 0.76}, "number_over_+0.8_eV": {"here": 0, "at_the_same_sites_in_the_perfect_film": 0}}, "rough_addition_to_the_shifts_beside_the_defect_if_it_were_alone,_with_no_background_or_free_carriers,_as_a_point_charge_in_the_film's_calculated_static_permittivity_eV": -0.31, "mean_seconds_for_one_hole_on_16_vCPUs,_with_the_last_two_starting_from_r²SCAN's_orbitals": {"the start in PBEsol": 282, "r²SCAN": 545, "LAK": 699, "HSE06": 3654}, "run_times": ["r²SCAN ground state, with core levels and field gradients, in VASP, 2 runs (168 to 169 atoms): 847 to 931 s each on 16 vCPUs (AMD EPYC).", "single points with a core hole in r²SCAN, then LAK, then HSE06, in VASP, 2 runs (169 atoms): 4,840 to 5,524 s each on 16 vCPUs (AMD EPYC, Intel Xeon).", "LAK ground state, with core levels and field gradients, in VASP (169 atoms): 1,274 s on 16 vCPUs (AMD EPYC).", "HSE06 ground state, with core levels and field gradients, in VASP (169 atoms): 2,443 s on 16 vCPUs (Intel Xeon)."]}